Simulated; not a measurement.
{"formula": "GaAlCrF6", "space_group": "C2", "property": "lattice thermal conductivity", "of": {"temperature_K": 600}, "method": {"name": "the phonons' Boltzmann equation by relaxation times, with three-phonon and isotope scattering but none by spins, and wave-like tunnelling between branches, on forces from r²SCAN+U", "program": "The DFT code and phono3py 4.13, with our own scripts for the force constants", "known_error": "In our tests near 300 K, some in PBEsol, crystals that were too anharmonic for this method or had imaginary modes came out at 0.3 to 4 times the measured value."}, "notes": ["The crystal is taken as perfectly ordered, and any mixing of its elements on one kind of site, as in a solid solution, would usually lower the conductivity, and greatly if their masses differ widely.", "The forces are those of the ferromagnetic state that was calculated, at 0 K. Heat that the spins carry is left out, and so is their scattering of phonons. That scattering would lower the lattice's part, above all where the spins are disordered. In our test at 300 K, MnF₂, MnO and MnTe, and NiO and Fe₂O₃ with a U, came out at 0.7 to 1.4 times their measured conductivities, but Cr₂O₃ at 3.4 times.", "An element's sites are numbered in the order in which the structure lists them.", "Wavevectors q are in the reciprocal axes of the conventional cell. After ≡ comes the shortest equivalent one.", "The remaining notes are on the crystal's structure and ground state.", "In our tests on five chlorides and bromides, the gap in r²SCAN with a U was up to 1.5 eV too narrow. We have tested no fluoride, whose gap may be several eV too narrow.", "r²SCAN+U can choose the wrong magnetic order, or give one to a crystal that really has none."], "caution": "Some of these results are doubtful; see the notes after them.", "structure": {"cell": {"a": 5.582, "b": 8.828, "c": 5.471, "beta": 90.83}, "sites": [["Ga", "2a", 0, 0, 0], ["Al", "2b", 0, 0.3118, 0.5], ["Cr", "2b", 0, 0.6501, 0.5], ["F", "4c", 0.1147, 0.4693, 0.6887], ["F", "4c", 0.1252, 0.176, 0.7085], ["F", "4c", 0.215, 0.8043, 0.6592]], "relaxed_in": "r²SCAN+U (U = 1 eV on Cr)", "starting_structure": "a calculated one from the Alexandria database"}, "values": {"conductivity_W_per_m_K": null}, "ground_state": {"method": "r²SCAN+U", "program": "dft", "energy_above_hull_meV_per_atom": 162, "magnetic_order": "ferromagnetic", "kind_of_order_is_decided_in_this_method": false}, "notes_on_the_results": {"notes": ["The conductivity isn't settled, since the fitted force constants give imaginary phonons, among them one of 11i cm⁻¹ at the zone-boundary point q = (1, 0, 0) ≡ (0, 1, 0) (in the Brillouin zone of C2), with 78% of its kinetic energy on F (48% on F2 and 21% on F3) and 11% on Al, so the crystal may be unstable at 0 K in this method, though the error from the fit or the k-points can be as large in a soft mode.", "With the imaginary modes simply left out, phono3py gives 0.85 W/(m K) at 600 K, as a mean over directions, with principal values from 0.53 to 1.0. That is by relaxation times and tunnelling, and without four-phonon scattering. It may be far off, and counts as no value. In our test in DFT, five real crystals with modes of up to 110i cm⁻¹ came out at 0.3 to 1.9 times their measured conductivities.", "Its harmonic spectrum, by frozen waves, leaves it unsettled whether any mode is imaginary. The lowest came out at 14i cm⁻¹ at the zone-boundary point q = (1, 0, 0) ≡ (0, 1, 0).", "The remaining notes are on the crystal's structure and ground state.", "The magnetic order is undecided, since the lowest states are too close to rank with confidence.", "The gap depends on the order: in r²SCAN+U and on the same k-points, another state, with opposed spins and no net moment, has a gap that is 0.07 eV wider."]}, "run_times": {"this_property": ["Drawing of randomly displaced supercells: 1 s on 4 vCPUs (AMD EPYC).", "r²SCAN+U single point, 108 runs (spin-polarised): from 9 s (45 atoms, 6 k-points) to 48 s (45 atoms, 16 k-points) on 16 vCPUs, summing to 40 min.", "r²SCAN+U single point, 54 runs (spin-polarised): from 20 s (27 atoms, 2×2×2 k-mesh) to 68 s (27 atoms, 12 k-points) on 4 vCPUs (Intel Xeon), summing to 35 min.", "PBEsol+U single point, 4 runs (9 atoms, spin-polarised): from 9 s (45 k-points, light settings) to 14 s (72 k-points) on 4 vCPUs (Intel Xeon), summing to 48 s.", "PBEsol+U search for the lowest filling of the orbitals, 2 runs (9 atoms, 3×3×3 k-mesh, spin-polarised, light settings): 7 to 8 s each on 4 vCPUs (Intel Xeon).", "PBEsol+U relaxation (9 atoms, 72 k-points, spin-polarised, 8 steps): 33 s on 4 vCPUs (Intel Xeon).", "PBEsol+U relaxation (9 atoms, 300 k-points, spin-polarised, 2 steps): 16 s on 16 vCPUs (Intel Xeon).", "PBEsol+U single point with band energies (9 atoms, 300 k-points, bands at 135 k-points, spin-polarised): 18 s on 16 vCPUs (Intel Xeon).", "PBEsol+U single point with band energies (9 atoms, 300 k-points, bands at 22 k-points, spin-polarised): 53 s on 4 vCPUs (Intel Xeon).", "PBEsol+U DFPT permittivity and Born charges with their ground state (9 atoms, 5×5×5 k-mesh, further k-points of its own for the field's response, spin-polarised): 29 s on 16 vCPUs (Intel Xeon).", "phono3py, harmonic phonons, after a fit of force constants to given forces (9 atoms, 1,134 q-points): 97 s on 16 vCPUs (AMD EPYC).", "phono3py, phonon Boltzmann transport by relaxation times with three-phonon scattering, after a fit of force constants to given forces (9 atoms, 1,134 q-points): 3.9 min on 16 vCPUs (Intel Xeon).", "Together these used 15 vCPU-hours."]}}